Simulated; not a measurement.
{"formula": "K2NaGaAs2", "space_group": "Ibam", "property": "band gap under pressure", "method": {"name": "r²SCAN+rVV10, from cells of slightly less and more volume with the shape and atoms relaxed, at 0 K", "program": "dft", "known_error": "In our tests of r²SCAN on nine mostly stiff crystals without moments, the gap's dE/d ln V was on average 1.0 eV from the measured one and its dE/dP 7 meV per GPa, though a soft crystal's error per GPa can be many times that."}, "notes": ["The remaining notes are on the crystal's structure and ground state.", "The gap in r²SCAN+rVV10 is typically 20 to 30% too narrow, by our tests."], "structure": {"cell": {"a": 6.671, "b": 14.743, "c": 6.535}, "sites": [["K", "8j", 0.2401, 0.1727, 0], ["Na", "4a", 0, 0, 0.25], ["Ga", "4b", 0.5, 0, 0.25], ["As", "8j", 0.2032, 0.4046, 0]], "relaxed_in": "r²SCAN+rVV10", "starting_structure": "a measured one from the Crystallography Open Database"}, "values": {"gap_slope_with_pressure_meV_per_GPa": 162, "gap_slope_with_log_volume_eV": -4.14, "least_direct_gap_slope_with_log_volume_eV": -4.14, "hydrostatic_bulk_modulus_GPa": 25.6}, "ground_state": {"method": "r²SCAN+rVV10", "program": "dft", "energy_above_hull_meV_per_atom": 0, "band_gap_eV": 1.44, "magnetic_order": "none"}, "notes_on_the_results": {"notes": ["With 2% less and more volume (steps of 0.02 in ln V), and the shape and atoms relaxed, the pressure changes by +0.54 and −0.48 GPa, which is a bulk modulus of 25.6 GPa. Each 1% of volume changes a by 0.42%, b by 0.31% and c by 0.27%.", "The r²SCAN+rVV10 gap changes by +84 meV when squeezed and by −82 meV when stretched, so dE/d ln V is −4.14 eV and dE/dP is 161.6 meV per GPa.", "The gap stays direct, so the least direct gap has nearly the same slope."]}, "run_times": {"this_property": ["r²SCAN+rVV10 relaxation in a fixed cell, 6 runs (12 atoms, 128 k-points): from 8 s (1 step) to 15 s (4 steps) on 16 vCPUs (AMD EPYC), summing to 76 s.", "r²SCAN+rVV10 single point with band energies (12 atoms, 32 k-points, bands at 31 k-points): 12 s on 4 vCPUs (AMD EPYC).", "r²SCAN+rVV10 single point with band energies, 2 runs (12 atoms, 32 k-points, bands at 37 k-points): 8 to 9 s each on 16 vCPUs (AMD EPYC).", "Together these used 26 vCPU-minutes."]}}